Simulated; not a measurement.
{"formula": "NiTiWO6", "space_group": "P-31c", "property": "relaxed structure and formation energy", "method": {"name": "r²SCAN+U (U = 2.4 eV on Ni, 1.4 eV on Ti and 3 eV on W)", "program": "dft", "known_error": "On oxides and halides with a U in our tests, it missed measured formation enthalpies by 0.03 eV per atom and volumes by 1% on average. Its competing phases and elements may have used any of our builds. Put on one zero, their energies agreed within 0.13 meV per atom in nine of ten, but about one magnetic run in fifty ended in another state."}, "notes": ["A learned potential took the relaxation's first steps, and DFT finished it. No distortion of lower symmetry was looked for, except any that an order of spins or orbitals brings, so the crystal may be unstable against one.", "The values with spin–orbit coupling rest on a further run, with no atom moved and the spins started along c. All the others leave it out.", "The hull is built from a list of measured and predicted phases of these elements, in the same method. Most of those were relaxed by a learned potential and then loosely by DFT, which in a few left the potential's cell as it was.", "The energies of the metals with a U, and of O₂, F₂ and Cl₂, each have a shift that is fitted to measured formation enthalpies.", "The formation energy is relative to Ni's fitted energy, Ti's fitted energy, W's fitted energy and O₂'s fitted energy.", "Our list of phases has no other structure of this formula, so none was compared.", "The formation energy isn't corrected for spin–orbit coupling.", "In our tests on oxides of divalent Mn or Ni, the gap in r²SCAN with a U was mostly too narrow, by up to 1.8 eV.", "r²SCAN+U can choose the wrong magnetic order, or give one to a crystal that really has none."], "structure": {"cell": {"a": 5.035, "c": 8.81}, "sites": [["Ni", "2b", 0, 0, 0], ["Ti", "2c", "1/3", "2/3", 0.25], ["W", "2d", "2/3", "1/3", 0.25], ["O", "12i", 0.0061, 0.3534, 0.6326]], "relaxed_in": "r²SCAN+U (U = 2.4 eV on Ni, 1.4 eV on Ti and 3 eV on W)", "before_relaxation": {"source": "a calculated one from the Alexandria database", "space_group": "P-31c", "cell": {"a": 5.094, "c": 8.97}, "sites": [["Ni", "2b", 0, 0, 0], ["Ti", "2c", "1/3", "2/3", 0.25], ["W", "2d", "2/3", "1/3", 0.25], ["O", "12i", 0.0037, 0.352, 0.6328]]}}, "values": {"formation_energy_eV_per_atom": -2.303, "energy_above_hull_meV_per_atom": 91, "band_gap_eV": 3.04, "gap_is_direct": false, "least_direct_gap_eV": 3.08, "density_g_per_cm3": 6.63, "volume_Å3_per_atom": 10.75, "magnetic_order": "antiferromagnetic", "kind_of_order_is_decided_in_this_method": true, "net_moment_μB_per_formula_unit": 0.0, "band_gap_with_spin_orbit_eV": 2.95, "dimensions_of_bonding": 3, "is_polar": false, "nearest_neighbours_Å": {"W–O": 1.92, "Ti–O": 1.96, "Ni–O": 2.12}, "neighbours": {"Ni": "6 O at 2.12 Å [NiO₆ octahedron]", "Ti": "6 O at 1.96 Å [TiO₆ octahedron, angles 82 to 95°]", "W": "6 O at 1.92 Å [WO₆ octahedron, angles 84 to 94°]", "O": "1 W at 1.92 Å, 1 Ti at 1.96 Å and 1 Ni at 2.12 Å"}, "shortest_distances_of_other_pairs_Å": {"Ti–W": 2.91, "Ni–Ti": 3.65, "Ni–W": 3.65}, "lowest_mixture_of_other_formulas": [{"formula": "NiWO4", "space_group": "P2/c", "share_of_atoms": 0.667, "formation_energy_eV_per_atom": -1.94, "structure_is_from": "the Materials Project"}, {"formula": "TiO2", "space_group": "I4_1/amd", "share_of_atoms": 0.333, "formation_energy_eV_per_atom": -3.301, "structure_is_from": "the Materials Project"}], "energy_above_that_mixture_meV_per_atom": 91}, "notes_on_the_results": {"notes": ["Through its 6 O, Ni shares corners with 6 Ti and 6 W. Through its 6 O, Ti shares edges with 3 W, and corners with 6 Ni. Through its 6 O, W shares edges with 3 Ti, and corners with 6 Ni.", "The TiO₂ in the mixture lies 8 meV per atom below its usual form, which is in space group P4_2/mnm (COD 9001681).", "Occupations of the d shells' natural orbitals, out of 1 for each spin, with U = 2.4 eV on Ni and 1.4 eV on Ti and 3 eV on W: Ni, majority 1.00 × 3, 0.99 × 2 and minority 1.00 × 3, 0.12 × 2; Ti, 0.30 × 2, 0.16 × 3 in both spins; W, 0.40 × 2, 0.33 × 3 in both spins.", "The band gap is indirect, from M to a point near k = (0.16, 0.16, 0.04). The least direct gap lies at M. Here k is in the reciprocal axes of the conventional cell."]}, "run_times": {"relaxation_and_ground_state": ["The learned potential PET-OMat, first guess at the structure, which DFT may not use (18 atoms): 14 s on 4 vCPUs (AMD EPYC).", "r²SCAN+U single point, 7 runs (18 atoms): from 9 s (75 k-points, light settings) to 17 s (96 k-points, spin-polarised, light settings) on 4 vCPUs (AMD EPYC), summing to 97 s.", "r²SCAN+U single point, 7 runs (spin-polarised): from 12 s (18 atoms, 320 k-points) to 39 s (72 atoms, 24 k-points, light settings) on 16 vCPUs (AMD EPYC), summing to 2.3 min.", "r²SCAN+U relaxation (18 atoms, 48 k-points, spin-polarised, 6 steps): 10 s on 16 vCPUs (AMD EPYC).", "r²SCAN+U single point with band energies, 3 runs (18 atoms, 320 k-points, spin-polarised): from 15 s (bands at 21 k-points) to 25 s (bands at 72 k-points) on 16 vCPUs (AMD EPYC), summing to 56 s.", "r²SCAN+U single point with band energies (18 atoms, 48 k-points, bands at 14 k-points, spin-polarised): 20 s on 4 vCPUs (AMD EPYC).", "r²SCAN+U+SOC single point with band energies (18 atoms, 48 k-points, bands at 14 k-points): 17 s on 16 vCPUs (AMD EPYC).", "Together these used 68 vCPU-minutes."]}}